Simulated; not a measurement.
{"formula": "CaAl2SiO6", "space_group": "Cc", "property": "point defect", "of": {"defect": "Mn on Al's site", "site": ["Al", "4a", 0.2972, 0.402, 0.9695]}, "method": {"name": "HSE06 supercell at one k-point, with the atoms held where r²SCAN left them after a search in PBEsol, and corrected for its size", "program": "VASP 6.6.1, with our DFT code for the band gap and the permittivities, and pydefect 0.10.1 for the correction", "known_error": "Twelve levels of V to Ni in five semiconductors, none an oxide or halide, lay 0.2 eV too near the valence band on average and up to 0.75."}, "notes": ["Only the nearest neighbours are listed, so longer bonds may be left out.", "The remaining notes are on the crystal's structure and ground state.", "The gap in r²SCAN is typically 20 to 30% too narrow, by our tests."], "caution": "Some of these results are doubtful; see the notes after them.", "structure": {"cell": {"a": 9.631, "b": 8.631, "c": 5.268, "beta": 105.91}, "sites": [["Ca", "4a", 0, 0.1866, 0], ["Al", "4a", 0.0081, 0.4107, 0.5208], ["Al", "4a", 0.2972, 0.402, 0.9695], ["Si", "4a", 0.2223, 0.0963, 0.5418], ["O", "4a", 0.1065, 0.4266, 0.8833], ["O", "4a", 0.1402, 0.2576, 0.4626], ["O", "4a", 0.1626, 0.0111, 0.7714], ["O", "4a", 0.3737, 0.4742, 0.7329], ["O", "4a", 0.3719, 0.2226, 0.0802], ["O", "4a", 0.3973, 0.0898, 0.634]], "relaxed_in": "r²SCAN", "starting_structure": "a calculated one from the Materials Project"}, "values": {"host_band_gap_eV": 6.64, "stable_charges": [2, 1, 0, -1, -2], "further_charges_may_be_stable": true, "transition_levels": [{"charges": "+2/+1", "above_valence_band_eV": 0.87, "below_conduction_band_eV": 5.77}, {"charges": "+1/0", "above_valence_band_eV": 2.47, "below_conduction_band_eV": 4.17}, {"charges": "0/-1", "above_valence_band_eV": 3.81, "below_conduction_band_eV": 2.84}, {"charges": "-1/-2", "above_valence_band_eV": 6.44, "below_conduction_band_eV": 0.21}]}, "ground_state": {"method": "r²SCAN", "program": "our DFT code", "energy_above_hull_meV_per_atom": 56, "magnetic_order": "none"}, "notes_on_the_results": {"notes": ["Charges from +4 to −4 were calculated, in a supercell of 80 atoms whose images lie 9.6 Å apart. There, at one mean-value k-point, away from Γ, VASP relaxed 56 defect structures with PBEsol, and then, with r²SCAN, the best at each charge that the defect held. A relaxation stops, often at its first step in the second functional, once it is predicted to gain under 4 meV more in the first or 8 meV in the second, and that gain is counted. One that runs out of steps may have up to 50 meV left. The size correction (after Kumagai and Oba) uses a static permittivity of 8.5 to 9.5 by axis. Of two sites it is on the one that is lowest at a charge of +4, by 2.24 eV in PBEsol. Its other charges were started only there, and on another site its levels may differ.", "VASP then ran HSE06 on eight of the defect's structures and on the perfect cell, with the atoms held. Those are the states that were stable in r²SCAN or might become so, with any other spin that lay lowest in PBEsol but that neither of the two could hold, and the hybrid hasn't tested any other charge. The valence-band top is the perfect cell's highest level, moved by r²SCAN's step from its k-point to the true top, and the gap of 6.6 eV is HSE06's by our DFT code.", "As the Fermi level rises through the gap, the defect's charge goes from +2 to +1, then 0, then −1, then −2. (+2/+1) lies 0.87 eV above the valence-band top and 5.77 eV below the conduction-band bottom. (+1/0) lies 2.47 eV above the valence-band top and 4.17 eV below the conduction-band bottom. (0/−1) lies 3.81 eV above the valence-band top and 2.84 eV below the conduction-band bottom. (−1/−2) lies 6.44 eV above the valence-band top and 0.21 eV below the conduction-band bottom.", "Counting from the valence-band top, the study from r²SCAN's energies, in the same gap, has (+2/+1) at 1.45 eV; (+1/0) at 3.05 eV; (0/−1) at 4.14 eV; (−1/−2) at 6.16 eV.", "At a charge of +2, with two unpaired electrons and 95% of the atoms' spin on one Mn, it has 4 O at 1.67 to 1.72 Å, where Al had 4 O at 1.73 to 1.78 Å. At a charge of +1, with three unpaired electrons and 96% of the atoms' spin on one Mn, it has 4 O at 1.76 to 1.82 Å, where Al had 4 O at 1.73 to 1.78 Å. At a charge of 0, with four unpaired electrons and 95% of the atoms' spin on one Mn, it has 4 O at 1.83 to 1.94 Å, where Al had 4 O at 1.73 to 1.78 Å. At a charge of −1, with five unpaired electrons and 95% of the atoms' spin on one Mn, it has 4 O at 1.91 to 2.00 Å, where Al had 4 O at 1.73 to 1.78 Å. At a charge of −2, with four unpaired electrons and 92% of the atoms' spin on one Mn, it has 4 O at 1.86 to 2.00 Å, where Al had 4 O at 1.73 to 1.78 Å, and lies 0.3 Å off the site, and one Si atom has moved 0.9 Å towards the defect's site.", "At a charge of +4 the run of a structure that isn't among the stable ones in r²SCAN didn't finish soundly, and is left out.", "At a charge of +2, HSE06 leaves a force of 0.8 eV/Å, net of any in the perfect cell, on an atom, so that state might gain up to some tenths of an eV by relaxing.", "At a charge of +4 at least one starting structure didn't settle, or rearranged the whole cell, and is left out. Where Mn has a partly filled d or f shell, its levels are less sure, since its structures and spins come from semilocal functionals, and a hybrid too can misplace such a shell. At a charge of +4 a state with two unpaired electrons lay lowest in PBEsol, but had some of its charge in a band. So the one that was kept, with no unpaired electrons, may be an excited state, and that charge more stable than it seems. That near the conduction-band bottom, and at so high a charge, (−1/−2) may not lie in the gap at all, given the error of the correction for the cell's size.", "In the study in r²SCAN, the last electron at a charge of −2 is bound hardly more deeply, if at all, than one that traps itself in the perfect crystal, which gains 0.59 eV with its self-interaction avoided. So it may belong or pass to the host, and that charge may not be stable. HSE06 often makes so wide a gap too narrow, by a few tenths of an eV or, in the widest, by over 2 eV, so levels may lie further from one edge or both than is given, and one just inside the true gap may be missed.", "The remaining notes are on the crystal's structure and ground state.", "Another structure of this formula, one from the Materials Project in space group C2, lies 36 meV per atom below the crystal."]}, "run_times": {"this_property": ["Our DFT code, r²SCAN single point (20 atoms, 45 k-points): 17 s on 4 vCPUs (Intel Xeon).", "Our DFT code, HSE06 single point with band energies (20 atoms, 30 k-points, bands at 1 k-point): 30 s on 16 vCPUs (AMD EPYC).", "Our DFT code, r²SCAN single point with band energies (20 atoms, 90 k-points, bands at 4 k-points): 17 s on 4 vCPUs (Intel Xeon).", "Our DFT code, r²SCAN DFPT Γ-point phonons, permittivity and Born charges with their ground state (20 atoms, 45 k-points, further k-points of its own for the field's response): 30 s on 16 vCPUs (AMD EPYC).", "pydefect, finite-size charge corrections, 64 runs: 2 to 5 s each on 4 vCPUs, summing to 2.9 min.", "Its runs, timed or not, include those on the perfect crystal, and the semilocal search for the defect's structures."]}}